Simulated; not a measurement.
{"material": "amorphous Sn₀.₈Hf₀.₂O₂ on 4H-SiC", "family": "amorphous insulators on GaN and silicon carbide", "design": {"channel": "4H-SiC", "host": "Sn", "guest": "Hf", "share": 0.2, "nitrogen": 0}, "what": "one periodic stack of amorphous Sn₀.₈Hf₀.₂O₂ and 4H-SiC(0001), with two interfaces", "formula": "Hf7Sn28C120H24O82Si120", "method": "Quenched from the melt with the learned potential PET-MAD, and partly relaxed in r²SCAN with the channel's inner planes held. The barriers use this stack's line-up, HSE06 edges for the channel, and dielectric-dependent PBE0 edges for the vibrating glass. The channel is two mirrored halves, whose backs are capped with hydrogen and face each other across a gap.", "check_against_measurements": {"summary": "Barriers for holes were compared with 18 photoemission values from three groups, mostly of simple oxides on GaN. A change of insulator within one group's values was 0.63 eV off, against 1.03 eV for predicting no change, but among the metal oxides alone it was hardly better than predicting no change. Barriers for electrons failed the same check (1.6 eV off, no better than no change), and oxynitrides, the interface's own dipole and the other properties are unchecked.", "properties": {"barrier for holes": {"bar": "missed, with an error in a change of 0.63 eV, where 0.5 was allowed and predicting no change gives 1.03", "least_change_taken_as_resolved": "0.65 eV"}}, "failed": {"barrier for electrons": "an error in a change of 1.63 eV, against a bar of 0.50 and 1.60 for predicting no change"}}, "known_limit": "Against 12 measured cases on GaN and SiC, ten of this method's conduction edges were within about 0.8 eV, as often high as low. MgO's was about 3 eV too low, and that of an oxide of Al and Ti 1.5 eV too high. So a change in the barrier for electrons between insulators was no better than predicting none.", "caveats": ["By our own rule, a cell is partly crystallised if its cations' strongest Bragg peak is over half a perfect crystal's. Glassy ones have 0.15 to 0.4 of it, and some lie between.", "The hybrid's gaps of these glasses can miss those of real films by about 2 eV either way. Silica's is 9.9 eV against a measured 8.9 (Afanas'ev and Stesmans, 2000), and MgO's barriers on GaN are 2.3 eV for holes and 0.1 for electrons, against a measured 1.2 and 2.8 (Supardan and colleagues, 2019)."], "quench_ps": 13.8, "partly_crystallised": false, "strongest_bragg_peak_of_the_cations": 0.199, "barriers_ev": {"electrons": -1.58, "holes": 2.046}, "r2scan_gap_at_one_k_point_ev": 1.393, "largest_force_left_ev_angstrom": 0.047, "structure_from_learned_potential": {"lattice_angstrom": [[9.228, 5.328, 0.0], [-9.228, 5.328, 0.0], [0.0, 0.0, 46.135]], "sites_fractional": [["Si", 0.0008, 0.5009, 0.5946], ["Si", 0.166, 0.8317, 0.5941], ["Si", 0.0007, 0.0009, 0.5935], ["Si", 0.1645, 0.3329, 0.5933], ["Si", 0.3323, 0.6696, 0.594], ["Si", 0.3326, 0.1674, 0.5941], ["Si", 0.5014, 0.4988, 0.5937], ["Si", 0.6651, 0.8318, 0.5958], ["Si", 0.4996, 0.9984, 0.5935], ["Si", 0.6629, 0.3312, 0.5949], ["Si", 0.8326, 0.6677, 0.5942], ["Si", 0.8313, 0.1686, 0.5943], ["C", 0.1648, 0.6665, 0.5798], ["C", 0.3322, 0.9993, 0.5808], ["C", 0.1661, 0.1674, 0.58], ["C", 0.3327, 0.5004, 0.5811], ["C", 0.501, 0.8331, 0.5802], ["C", 0.4993, 0.3319, 0.5799], ["C", 0.6667, 0.6677, 0.5804], ["C", 0.8324, 0.0006, 0.5815], ["C", 0.6656, 0.167, 0.5802], ["C", 0.8319, 0.4991, 0.5814], ["C", 0.0003, 0.8341, 0.5803], ["C", 0.9987, 0.3337, 0.5803], ["Si", 0.1662, 0.6667, 0.5394], ["Si", 0.333, 0.9997, 0.5397], ["Si", 0.1666, 0.1668, 0.5393], ["Si", 0.3332, 0.5002, 0.5398], ["Si", 0.5005, 0.8332, 0.5397], ["Si", 0.5001, 0.333, 0.5395], ["Si", 0.6667, 0.6672, 0.5398], ["Si", 0.8327, 0.9998, 0.54], ["Si", 0.6665, 0.1669, 0.5396], ["Si", 0.8329, 0.4997, 0.5401], ["Si", 0.0, 0.8332, 0.5395], ["Si", 0.9996, 0.3335, 0.5395], ["C", 0.1667, 0.5, 0.5259], ["C", 0.3333, 0.8333, 0.5259], ["C", 0.1667, 1.0, 0.5259], ["C", 0.3333, 0.3333, 0.5259], ["C", 0.5, 0.6667, 0.5259], ["C", 0.5, 0.1667, 0.5259], ["C", 0.6667, 0.5, 0.5259], ["C", 0.8333, 0.8333, 0.5259], ["C", 0.6667, 1.0, 0.5259], ["C", 0.8333, 0.3333, 0.5259], ["C", 0.0, 0.6667, 0.5259], ["C", 0.0, 0.1667, 0.5259], ["Si", 0.1667, 0.5, 0.4848], ["Si", 0.3333, 0.8333, 0.4848], ["Si", 0.1667, 1.0, 0.4848], ["Si", 0.3333, 0.3333, 0.4848], ["Si", 0.5, 0.6667, 0.4848], ["Si", 0.5, 0.1667, 0.4848], ["Si", 0.6667, 0.5, 0.4848], ["Si", 0.8333, 0.8333, 0.4848], ["Si", 0.6667, 1.0, 0.4848], ["Si", 0.8333, 0.3333, 0.4848], ["Si", 0.0, 0.6667, 0.4848], ["Si", 0.0, 0.1667, 0.4848], ["C", 0.1667, 0.6667, 0.4712], ["C", 0.3333, 0.0, 0.4712], ["C", 0.1667, 0.1667, 0.4712], ["C", 0.3333, 0.5, 0.4712], ["C", 0.5, 0.8333, 0.4712], ["C", 0.5, 0.3333, 0.4712], ["C", 0.6667, 0.6667, 0.4712], ["C", 0.8333, 0.0, 0.4712], ["C", 0.6667, 0.1667, 0.4712], ["C", 0.8333, 0.5, 0.4712], ["C", 0.0, 0.8333, 0.4712], ["C", 0.0, 0.3333, 0.4712], ["Si", 0.1667, 0.6667, 0.4303], ["Si", 0.3333, 0.0, 0.4303], ["Si", 0.1667, 0.1667, 0.4303], ["Si", 0.3333, 0.5, 0.4303], ["Si", 0.5, 0.8333, 0.4303], ["Si", 0.5, 0.3333, 0.4303], ["Si", 0.6667, 0.6667, 0.4303], ["Si", 0.8333, 0.0, 0.4303], ["Si", 0.6667, 0.1667, 0.4303], ["Si", 0.8333, 0.5, 0.4303], ["Si", 0.0, 0.8333, 0.4303], ["Si", 0.0, 0.3333, 0.4303], ["C", 1.0, 0.5, 0.4167], ["C", 0.1667, 0.8333, 0.4167], ["C", 0.0, 0.0, 0.4167], ["C", 0.1667, 0.3333, 0.4167], ["C", 0.3333, 0.6667, 0.4167], ["C", 0.3333, 0.1667, 0.4167], ["C", 0.5, 0.5, 0.4167], ["C", 0.6667, 0.8333, 0.4167], ["C", 0.5, 1.0, 0.4167], ["C", 0.6667, 0.3333, 0.4167], ["C", 0.8333, 0.6667, 0.4167], ["C", 0.8333, 0.1667, 0.4167], ["Si", 1.0, 0.5, 0.3757], ["Si", 0.1667, 0.8333, 0.3757], ["Si", 0.0, 0.0, 0.3757], ["Si", 0.1667, 0.3333, 0.3757], ["Si", 0.3333, 0.6667, 0.3757], ["Si", 0.3333, 0.1667, 0.3757], ["Si", 0.5, 0.5, 0.3757], ["Si", 0.6667, 0.8333, 0.3757], ["Si", 0.5, 1.0, 0.3757], ["Si", 0.6667, 0.3333, 0.3757], ["Si", 0.8333, 0.6667, 0.3757], ["Si", 0.8333, 0.1667, 0.3757], ["C", 0.1667, 0.6667, 0.362], ["C", 0.3333, 0.0, 0.362], ["C", 0.1667, 0.1667, 0.362], ["C", 0.3333, 0.5, 0.362], ["C", 0.5, 0.8333, 0.362], ["C", 0.5, 0.3333, 0.362], ["C", 0.6667, 0.6667, 0.362], ["C", 0.8333, 0.0, 0.362], ["C", 0.6667, 0.1667, 0.362], ["C", 0.8333, 0.5, 0.362], ["C", 0.0, 0.8333, 0.362], ["C", 0.0, 0.3333, 0.362], ["H", 0.1667, 0.6667, 0.3388], ["H", 0.3333, 0.0, 0.3388], ["H", 0.1667, 0.1667, 0.3388], ["H", 0.3333, 0.5, 0.3388], ["H", 0.5, 0.8333, 0.3388], ["H", 0.5, 0.3333, 0.3388], ["H", 0.6667, 0.6667, 0.3388], ["H", 0.8333, 0.0, 0.3388], ["H", 0.6667, 0.1667, 0.3388], ["H", 0.8333, 0.5, 0.3388], ["H", 0.0, 0.8333, 0.3388], ["H", 0.0, 0.3333, 0.3388], ["Si", 0.0025, 0.5088, 0.9991], ["Si", 0.1668, 0.8391, 0.9995], ["Si", 0.0013, 0.0054, 0.9999], ["Si", 0.1722, 0.3393, 0.9981], ["Si", 0.3331, 0.669, 0.9998], ["Si", 0.335, 0.171, 0.9987], ["Si", 0.5024, 0.5058, 0.9997], ["Si", 0.6662, 0.8374, 0.0006], ["Si", 0.4984, 0.002, 0.9987], ["Si", 0.6705, 0.3381, 0.9986], ["Si", 0.8352, 0.6707, 0.0004], ["Si", 0.8352, 0.1702, 0.9978], ["C", 0.1681, 0.673, 0.0138], ["C", 0.3335, 0.0043, 0.0134], ["C", 0.1689, 0.1714, 0.0132], ["C", 0.3349, 0.5033, 0.0139], ["C", 0.4992, 0.8365, 0.0138], ["C", 0.5018, 0.3365, 0.0128], ["C", 0.6691, 0.6711, 0.0141], ["C", 0.8345, 0.0045, 0.0136], ["C", 0.6677, 0.1692, 0.0125], ["C", 0.8346, 0.504, 0.014], ["C", 0.0005, 0.8377, 0.0138], ["C", 0.0032, 0.3388, 0.012], ["Si", 0.1668, 0.6677, 0.0542], ["Si", 0.3334, 0.0007, 0.0541], ["Si", 0.1674, 0.1679, 0.054], ["Si", 0.3333, 0.5002, 0.0542], ["Si", 0.4995, 0.8338, 0.0543], ["Si", 0.5001, 0.3336, 0.0538], ["Si", 0.667, 0.6672, 0.0545], ["Si", 0.8337, 0.0012, 0.0542], ["Si", 0.6671, 0.1671, 0.0536], ["Si", 0.8336, 0.5005, 0.0543], ["Si", 0.0, 0.8339, 0.0544], ["Si", 0.0006, 0.3343, 0.0534], ["C", 0.1667, 0.5, 0.0681], ["C", 0.3333, 0.8333, 0.0681], ["C", 0.1667, 1.0, 0.0681], ["C", 0.3333, 0.3333, 0.0681], ["C", 0.5, 0.6667, 0.0681], ["C", 0.5, 0.1667, 0.0681], ["C", 0.6667, 0.5, 0.0681], ["C", 0.8333, 0.8333, 0.0681], ["C", 0.6667, 1.0, 0.0681], ["C", 0.8333, 0.3333, 0.0681], ["C", 0.0, 0.6667, 0.0681], ["C", 0.0, 0.1667, 0.0681], ["Si", 0.1667, 0.5, 0.1092], ["Si", 0.3333, 0.8333, 0.1092], ["Si", 0.1667, 1.0, 0.1092], ["Si", 0.3333, 0.3333, 0.1092], ["Si", 0.5, 0.6667, 0.1092], ["Si", 0.5, 0.1667, 0.1092], ["Si", 0.6667, 0.5, 0.1092], ["Si", 0.8333, 0.8333, 0.1092], ["Si", 0.6667, 1.0, 0.1092], ["Si", 0.8333, 0.3333, 0.1092], ["Si", 0.0, 0.6667, 0.1092], ["Si", 0.0, 0.1667, 0.1092], ["C", 0.1667, 0.6667, 0.1228], ["C", 0.3333, 0.0, 0.1228], ["C", 0.1667, 0.1667, 0.1228], ["C", 0.3333, 0.5, 0.1228], ["C", 0.5, 0.8333, 0.1228], ["C", 0.5, 0.3333, 0.1228], ["C", 0.6667, 0.6667, 0.1228], ["C", 0.8333, 0.0, 0.1228], ["C", 0.6667, 0.1667, 0.1228], ["C", 0.8333, 0.5, 0.1228], ["C", 0.0, 0.8333, 0.1228], ["C", 0.0, 0.3333, 0.1228], ["Si", 0.1667, 0.6667, 0.1637], ["Si", 0.3333, 0.0, 0.1637], ["Si", 0.1667, 0.1667, 0.1637], ["Si", 0.3333, 0.5, 0.1637], ["Si", 0.5, 0.8333, 0.1637], ["Si", 0.5, 0.3333, 0.1637], ["Si", 0.6667, 0.6667, 0.1637], ["Si", 0.8333, 0.0, 0.1637], ["Si", 0.6667, 0.1667, 0.1637], ["Si", 0.8333, 0.5, 0.1637], ["Si", 0.0, 0.8333, 0.1637], ["Si", 0.0, 0.3333, 0.1637], ["C", 1.0, 0.5, 0.1773], ["C", 0.1667, 0.8333, 0.1773], ["C", 0.0, 0.0, 0.1773], ["C", 0.1667, 0.3333, 0.1773], ["C", 0.3333, 0.6667, 0.1773], ["C", 0.3333, 0.1667, 0.1773], ["C", 0.5, 0.5, 0.1773], ["C", 0.6667, 0.8333, 0.1773], ["C", 0.5, 1.0, 0.1773], ["C", 0.6667, 0.3333, 0.1773], ["C", 0.8333, 0.6667, 0.1773], ["C", 0.8333, 0.1667, 0.1773], ["Si", 1.0, 0.5, 0.2183], ["Si", 0.1667, 0.8333, 0.2183], ["Si", 0.0, 0.0, 0.2183], ["Si", 0.1667, 0.3333, 0.2183], ["Si", 0.3333, 0.6667, 0.2183], ["Si", 0.3333, 0.1667, 0.2183], ["Si", 0.5, 0.5, 0.2183], ["Si", 0.6667, 0.8333, 0.2183], ["Si", 0.5, 1.0, 0.2183], ["Si", 0.6667, 0.3333, 0.2183], ["Si", 0.8333, 0.6667, 0.2183], ["Si", 0.8333, 0.1667, 0.2183], ["C", 0.1667, 0.6667, 0.232], ["C", 0.3333, 0.0, 0.232], ["C", 0.1667, 0.1667, 0.232], ["C", 0.3333, 0.5, 0.232], ["C", 0.5, 0.8333, 0.232], ["C", 0.5, 0.3333, 0.232], ["C", 0.6667, 0.6667, 0.232], ["C", 0.8333, 0.0, 0.232], ["C", 0.6667, 0.1667, 0.232], ["C", 0.8333, 0.5, 0.232], ["C", 0.0, 0.8333, 0.232], ["C", 0.0, 0.3333, 0.232], ["H", 0.1667, 0.6667, 0.2552], ["H", 0.3333, 0.0, 0.2552], ["H", 0.1667, 0.1667, 0.2552], ["H", 0.3333, 0.5, 0.2552], ["H", 0.5, 0.8333, 0.2552], ["H", 0.5, 0.3333, 0.2552], ["H", 0.6667, 0.6667, 0.2552], ["H", 0.8333, 0.0, 0.2552], ["H", 0.6667, 0.1667, 0.2552], ["H", 0.8333, 0.5, 0.2552], ["H", 0.0, 0.8333, 0.2552], ["H", 0.0, 0.3333, 0.2552], ["O", 0.3648, 0.341, 0.9027], ["Sn", 0.2363, 0.9644, 0.7122], ["Sn", 0.7172, 0.7748, 0.8268], ["O", 0.5109, 0.0404, 0.7889], ["Sn", 0.6743, 0.5127, 0.7762], ["O", 0.5073, 0.002, 0.6286], ["O", 0.7629, 0.21, 0.7358], ["O", 0.0036, 0.5311, 0.9645], ["O", 0.4977, 0.1376, 0.9093], ["O", 0.3503, 0.3382, 0.6755], ["O", 0.7277, 0.9427, 0.7424], ["Sn", 0.7251, 0.3437, 0.7107], ["O", 0.858, 0.793, 0.795], ["O", 0.1286, 0.8142, 0.7968], ["Sn", 0.179, 0.1761, 0.656], ["Hf", 0.4133, 0.5307, 0.8776], ["Sn", 0.6672, 0.9936, 0.7784], ["O", 0.908, 0.5058, 0.7288], ["O", 0.7505, 0.5077, 0.6851], ["Sn", 0.0391, 0.5969, 0.8138], ["O", 0.7443, 0.9722, 0.8174], ["O", 0.6617, 0.8399, 0.9657], ["O", 0.6898, 0.3546, 0.9639], ["O", 0.4536, 0.6515, 0.9143], ["O", 0.7105, 0.0083, 0.6837], ["Sn", 0.0044, 0.35, 0.6569], ["O", 0.0133, 0.5025, 0.6299], ["O", 0.3209, 0.6594, 0.9653], ["O", 0.9604, 0.5823, 0.8544], ["O", 0.3822, 0.1795, 0.8494], ["O", 0.8158, 0.86, 0.9202], ["O", 0.4334, 0.7336, 0.6828], ["O", 0.1363, 0.0034, 0.6789], ["Sn", 0.3165, 0.8247, 0.7836], ["O", 0.3426, 0.9434, 0.7471], ["O", 0.0255, 0.1964, 0.681], ["O", 0.5091, 0.5161, 0.9652], ["O", 0.5157, 0.6959, 0.8459], ["O", 0.1583, 0.8224, 0.63], ["O", 0.5543, 0.2273, 0.6827], ["Sn", 0.6254, 0.6815, 0.9383], ["O", 0.7522, 0.3944, 0.8914], ["Sn", 0.6488, 0.8008, 0.6732], ["Sn", 0.9271, 0.1823, 0.8266], ["Sn", 0.8799, 0.1111, 0.7194], ["O", 0.5079, 0.4967, 0.6283], ["O", 0.1886, 0.3431, 0.963], ["O", 0.3482, 0.923, 0.6835], ["Sn", 0.936, 0.3889, 0.7609], ["O", 0.0226, 0.0715, 0.7477], ["O", 0.2161, 0.5153, 0.885], ["O", 0.8454, 0.817, 0.6852], ["Sn", 0.8353, 0.0697, 0.9247], ["O", 0.3273, 0.6846, 0.6284], ["O", 0.2448, 0.1114, 0.7829], ["Sn", 0.3466, 0.9915, 0.9346], ["O", 0.6814, 0.5537, 0.9175], ["O", 0.0429, 0.3091, 0.7365], ["O", 0.6087, 0.3412, 0.7454], ["O", 0.0072, 0.0113, 0.9645], ["Sn", 0.5107, 0.2862, 0.8832], ["O", 0.9577, 0.6874, 0.9115], ["Hf", 0.6423, 0.127, 0.6588], ["Sn", 0.9926, 0.4166, 0.8739], ["O", 0.267, 0.691, 0.8198], ["O", 0.494, 0.3248, 0.7935], ["O", 0.0523, 0.7222, 0.6833], ["O", 0.316, 0.1661, 0.7299], ["O", 0.0311, 0.4073, 0.8298], ["O", 0.1471, 0.3179, 0.6294], ["O", 0.8374, 0.6766, 0.6294], ["Sn", 0.5652, 0.413, 0.6608], ["O", 0.8278, 0.1838, 0.6299], ["O", 0.5661, 0.5905, 0.682], ["O", 0.3116, 0.4226, 0.8403], ["O", 0.8421, 0.6767, 0.9644], ["O", 0.8355, 0.7812, 0.8592], ["O", 0.8702, 0.2008, 0.8669], ["Sn", 0.8007, 0.6031, 0.8783], ["O", 0.5839, 0.6056, 0.8003], ["O", 0.0711, 0.1213, 0.8191], ["O", 0.3432, 0.4593, 0.7311], ["O", 0.0136, 0.0024, 0.6296], ["Hf", 0.2283, 0.6109, 0.9263], ["O", 0.2769, 0.8005, 0.9156], ["Sn", 0.9938, 0.8535, 0.9368], ["O", 0.6497, 0.3179, 0.6307], ["Hf", 0.4459, 0.1635, 0.7644], ["O", 0.6701, 0.8368, 0.6308], ["O", 0.1714, 0.5171, 0.6786], ["O", 0.0397, 0.1874, 0.912], ["Hf", 0.8354, 0.4876, 0.935], ["O", 0.8404, 0.4837, 0.7904], ["Sn", 0.9915, 0.8264, 0.6544], ["Sn", 0.8827, 0.6773, 0.7141], ["O", 0.3271, 0.1726, 0.6291], ["O", 0.8447, 0.1734, 0.963], ["O", 0.4864, 0.9974, 0.964], ["Sn", 0.0386, 0.9304, 0.7765], ["O", 0.4754, 0.7745, 0.7811], ["O", 0.5838, 0.4851, 0.864], ["O", 0.1154, 0.5616, 0.7755], ["O", 0.1613, 0.8536, 0.9641], ["Hf", 0.2124, 0.277, 0.7501], ["Sn", 0.3568, 0.5211, 0.6919], ["Sn", 0.2117, 0.2163, 0.9332], ["O", 0.178, 0.0165, 0.9184], ["Hf", 0.2487, 0.7336, 0.6633], ["O", 0.7344, 0.6446, 0.7428], ["Sn", 0.3803, 0.5857, 0.8093], ["Sn", 0.2969, 0.2485, 0.8199], ["O", 0.8274, 0.2924, 0.6793], ["O", 0.0533, 0.8401, 0.7366], ["O", 0.2708, 0.3858, 0.7874], ["O", 0.3334, 0.1681, 0.9628], ["O", 0.0013, 0.4638, 0.9155], ["O", 0.8481, 0.2048, 0.7878]]}, "structure_after_r2scan": {"lattice_angstrom": [[9.228, 5.328, 0.0], [-9.228, 5.328, 0.0], [0.0, 0.0, 46.135]], "sites_fractional": [["Si", 0.0015, 0.4999, 0.5947], ["Si", 0.1651, 0.8294, 0.594], ["Si", 0.9998, 0.9983, 0.5932], ["Si", 0.1641, 0.3305, 0.5932], ["Si", 0.3325, 0.6674, 0.5936], ["Si", 0.3327, 0.1656, 0.594], ["Si", 0.5006, 0.4969, 0.5938], ["Si", 0.6645, 0.8297, 0.5953], ["Si", 0.4988, 0.996, 0.5932], ["Si", 0.6627, 0.329, 0.5947], ["Si", 0.8312, 0.6649, 0.5942], ["Si", 0.8309, 0.1662, 0.5937], ["C", 0.1651, 0.6651, 0.58], ["C", 0.3315, 0.9976, 0.581], ["C", 0.1657, 0.1652, 0.5802], ["C", 0.3322, 0.4982, 0.5812], ["C", 0.5005, 0.8311, 0.5801], ["C", 0.4991, 0.3304, 0.5801], ["C", 0.6658, 0.6654, 0.5805], ["C", 0.8322, 0.9987, 0.5815], ["C", 0.6651, 0.1649, 0.5802], ["C", 0.832, 0.4972, 0.5817], ["C", 0.9992, 0.8316, 0.5805], ["C", 0.9986, 0.3323, 0.5805], ["Si", 0.1661, 0.6664, 0.5394], ["Si", 0.3329, 0.9994, 0.5397], ["Si", 0.1666, 0.1665, 0.5393], ["Si", 0.3331, 0.4997, 0.5397], ["Si", 0.5004, 0.8328, 0.5395], ["Si", 0.5001, 0.3327, 0.5395], ["Si", 0.6665, 0.6666, 0.5397], ["Si", 0.8328, 0.9995, 0.5398], ["Si", 0.6664, 0.1666, 0.5394], ["Si", 0.8329, 0.4993, 0.5401], ["Si", 0.9998, 0.8329, 0.5395], ["Si", 0.9997, 0.3333, 0.5395], ["C", 0.1667, 0.5, 0.5259], ["C", 0.3333, 0.8333, 0.5259], ["C", 0.1667, 1.0, 0.5259], ["C", 0.3333, 0.3333, 0.5259], ["C", 0.5, 0.6667, 0.5259], ["C", 0.5, 0.1667, 0.5259], ["C", 0.6667, 0.5, 0.5259], ["C", 0.8333, 0.8333, 0.5259], ["C", 0.6667, 1.0, 0.5259], ["C", 0.8333, 0.3333, 0.5259], ["C", 0.0, 0.6667, 0.5259], ["C", 0.0, 0.1667, 0.5259], ["Si", 0.1667, 0.5, 0.4848], ["Si", 0.3333, 0.8333, 0.4848], ["Si", 0.1667, 1.0, 0.4848], ["Si", 0.3333, 0.3333, 0.4848], ["Si", 0.5, 0.6667, 0.4848], ["Si", 0.5, 0.1667, 0.4848], ["Si", 0.6667, 0.5, 0.4848], ["Si", 0.8333, 0.8333, 0.4848], ["Si", 0.6667, 1.0, 0.4848], ["Si", 0.8333, 0.3333, 0.4848], ["Si", 0.0, 0.6667, 0.4848], ["Si", 0.0, 0.1667, 0.4848], ["C", 0.1667, 0.6667, 0.4712], ["C", 0.3333, 0.0, 0.4712], ["C", 0.1667, 0.1667, 0.4712], ["C", 0.3333, 0.5, 0.4712], ["C", 0.5, 0.8333, 0.4712], ["C", 0.5, 0.3333, 0.4712], ["C", 0.6667, 0.6667, 0.4712], ["C", 0.8333, 0.0, 0.4712], ["C", 0.6667, 0.1667, 0.4712], ["C", 0.8333, 0.5, 0.4712], ["C", 0.0, 0.8333, 0.4712], ["C", 0.0, 0.3333, 0.4712], ["Si", 0.1667, 0.6667, 0.4303], ["Si", 0.3333, 0.0, 0.4303], ["Si", 0.1667, 0.1667, 0.4303], ["Si", 0.3333, 0.5, 0.4303], ["Si", 0.5, 0.8333, 0.4303], ["Si", 0.5, 0.3333, 0.4303], ["Si", 0.6667, 0.6667, 0.4303], ["Si", 0.8333, 0.0, 0.4303], ["Si", 0.6667, 0.1667, 0.4303], ["Si", 0.8333, 0.5, 0.4303], ["Si", 0.0, 0.8333, 0.4303], ["Si", 0.0, 0.3333, 0.4303], ["C", 1.0, 0.5, 0.4167], ["C", 0.1667, 0.8333, 0.4167], ["C", 0.0, 0.0, 0.4167], ["C", 0.1667, 0.3333, 0.4167], ["C", 0.3333, 0.6667, 0.4167], ["C", 0.3333, 0.1667, 0.4167], ["C", 0.5, 0.5, 0.4167], ["C", 0.6667, 0.8333, 0.4167], ["C", 0.5, 1.0, 0.4167], ["C", 0.6667, 0.3333, 0.4167], ["C", 0.8333, 0.6667, 0.4167], ["C", 0.8333, 0.1667, 0.4167], ["Si", 1.0, 0.5, 0.3757], ["Si", 0.1667, 0.8333, 0.3757], ["Si", 0.0, 0.0, 0.3757], ["Si", 0.1667, 0.3333, 0.3757], ["Si", 0.3333, 0.6667, 0.3757], ["Si", 0.3333, 0.1667, 0.3757], ["Si", 0.5, 0.5, 0.3757], ["Si", 0.6667, 0.8333, 0.3757], ["Si", 0.5, 1.0, 0.3757], ["Si", 0.6667, 0.3333, 0.3757], ["Si", 0.8333, 0.6667, 0.3757], ["Si", 0.8333, 0.1667, 0.3757], ["C", 0.1667, 0.6667, 0.362], ["C", 0.3333, 0.0, 0.362], ["C", 0.1667, 0.1667, 0.362], ["C", 0.3333, 0.5, 0.362], ["C", 0.5, 0.8333, 0.362], ["C", 0.5, 0.3333, 0.362], ["C", 0.6667, 0.6667, 0.362], ["C", 0.8333, 0.0, 0.362], ["C", 0.6667, 0.1667, 0.362], ["C", 0.8333, 0.5, 0.362], ["C", 0.0, 0.8333, 0.362], ["C", 0.0, 0.3333, 0.362], ["H", 0.1667, 0.6667, 0.3388], ["H", 0.3333, 0.0, 0.3388], ["H", 0.1667, 0.1667, 0.3388], ["H", 0.3333, 0.5, 0.3388], ["H", 0.5, 0.8333, 0.3388], ["H", 0.5, 0.3333, 0.3388], ["H", 0.6667, 0.6667, 0.3388], ["H", 0.8333, 0.0, 0.3388], ["H", 0.6667, 0.1667, 0.3388], ["H", 0.8333, 0.5, 0.3388], ["H", 0.0, 0.8333, 0.3388], ["H", 0.0, 0.3333, 0.3388], ["Si", 0.0033, 0.5063, 0.9989], ["Si", 0.1666, 0.8356, 0.0009], ["Si", 0.0006, 0.0005, 0.002], ["Si", 0.1708, 0.3352, 0.9984], ["Si", 0.3323, 0.6646, 1.0], ["Si", 0.3344, 0.1676, 0.9993], ["Si", 0.5009, 0.5021, 0.0004], ["Si", 0.6669, 0.8359, 0.0011], ["Si", 0.4973, 0.9986, 0.9993], ["Si", 0.6686, 0.3344, 0.9995], ["Si", 0.8342, 0.667, 0.0009], ["Si", 0.832, 0.1682, 0.9996], ["C", 0.168, 0.6696, 0.0137], ["C", 0.3333, 0.0017, 0.0136], ["C", 0.1679, 0.1679, 0.0132], ["C", 0.3335, 0.4995, 0.0139], ["C", 0.4995, 0.8332, 0.0133], ["C", 0.5008, 0.3338, 0.0129], ["C", 0.6685, 0.6691, 0.0138], ["C", 0.8343, 0.0027, 0.0139], ["C", 0.6654, 0.1661, 0.0131], ["C", 0.8349, 0.5013, 0.0136], ["C", 0.9996, 0.8337, 0.0142], ["C", 0.0021, 0.3363, 0.0117], ["Si", 0.1668, 0.667, 0.0545], ["Si", 0.3335, 0.0004, 0.0544], ["Si", 0.1673, 0.1674, 0.0544], ["Si", 0.3329, 0.4995, 0.0544], ["Si", 0.4996, 0.8331, 0.0544], ["Si", 0.4999, 0.333, 0.0541], ["Si", 0.6668, 0.6669, 0.0547], ["Si", 0.8333, 0.0006, 0.0548], ["Si", 0.6662, 0.1664, 0.0542], ["Si", 0.8337, 0.5001, 0.0544], ["Si", 0.9999, 0.833, 0.055], ["Si", 0.0006, 0.3342, 0.0537], ["C", 0.1667, 0.5, 0.0681], ["C", 0.3333, 0.8333, 0.0681], ["C", 0.1667, 1.0, 0.0681], ["C", 0.3333, 0.3333, 0.0681], ["C", 0.5, 0.6667, 0.0681], ["C", 0.5, 0.1667, 0.0681], ["C", 0.6667, 0.5, 0.0681], ["C", 0.8333, 0.8333, 0.0681], ["C", 0.6667, 1.0, 0.0681], ["C", 0.8333, 0.3333, 0.0681], ["C", 0.0, 0.6667, 0.0681], ["C", 0.0, 0.1667, 0.0681], ["Si", 0.1667, 0.5, 0.1092], ["Si", 0.3333, 0.8333, 0.1092], ["Si", 0.1667, 1.0, 0.1092], ["Si", 0.3333, 0.3333, 0.1092], ["Si", 0.5, 0.6667, 0.1092], ["Si", 0.5, 0.1667, 0.1092], ["Si", 0.6667, 0.5, 0.1092], ["Si", 0.8333, 0.8333, 0.1092], ["Si", 0.6667, 1.0, 0.1092], ["Si", 0.8333, 0.3333, 0.1092], ["Si", 0.0, 0.6667, 0.1092], ["Si", 0.0, 0.1667, 0.1092], ["C", 0.1667, 0.6667, 0.1228], ["C", 0.3333, 0.0, 0.1228], ["C", 0.1667, 0.1667, 0.1228], ["C", 0.3333, 0.5, 0.1228], ["C", 0.5, 0.8333, 0.1228], ["C", 0.5, 0.3333, 0.1228], ["C", 0.6667, 0.6667, 0.1228], ["C", 0.8333, 0.0, 0.1228], ["C", 0.6667, 0.1667, 0.1228], ["C", 0.8333, 0.5, 0.1228], ["C", 0.0, 0.8333, 0.1228], ["C", 0.0, 0.3333, 0.1228], ["Si", 0.1667, 0.6667, 0.1637], ["Si", 0.3333, 0.0, 0.1637], ["Si", 0.1667, 0.1667, 0.1637], ["Si", 0.3333, 0.5, 0.1637], ["Si", 0.5, 0.8333, 0.1637], ["Si", 0.5, 0.3333, 0.1637], ["Si", 0.6667, 0.6667, 0.1637], ["Si", 0.8333, 0.0, 0.1637], ["Si", 0.6667, 0.1667, 0.1637], ["Si", 0.8333, 0.5, 0.1637], ["Si", 0.0, 0.8333, 0.1637], ["Si", 0.0, 0.3333, 0.1637], ["C", 1.0, 0.5, 0.1773], ["C", 0.1667, 0.8333, 0.1773], ["C", 0.0, 0.0, 0.1773], ["C", 0.1667, 0.3333, 0.1773], ["C", 0.3333, 0.6667, 0.1773], ["C", 0.3333, 0.1667, 0.1773], ["C", 0.5, 0.5, 0.1773], ["C", 0.6667, 0.8333, 0.1773], ["C", 0.5, 1.0, 0.1773], ["C", 0.6667, 0.3333, 0.1773], ["C", 0.8333, 0.6667, 0.1773], ["C", 0.8333, 0.1667, 0.1773], ["Si", 1.0, 0.5, 0.2183], ["Si", 0.1667, 0.8333, 0.2183], ["Si", 0.0, 0.0, 0.2183], ["Si", 0.1667, 0.3333, 0.2183], ["Si", 0.3333, 0.6667, 0.2183], ["Si", 0.3333, 0.1667, 0.2183], ["Si", 0.5, 0.5, 0.2183], ["Si", 0.6667, 0.8333, 0.2183], ["Si", 0.5, 1.0, 0.2183], ["Si", 0.6667, 0.3333, 0.2183], ["Si", 0.8333, 0.6667, 0.2183], ["Si", 0.8333, 0.1667, 0.2183], ["C", 0.1667, 0.6667, 0.232], ["C", 0.3333, 0.0, 0.232], ["C", 0.1667, 0.1667, 0.232], ["C", 0.3333, 0.5, 0.232], ["C", 0.5, 0.8333, 0.232], ["C", 0.5, 0.3333, 0.232], ["C", 0.6667, 0.6667, 0.232], ["C", 0.8333, 0.0, 0.232], ["C", 0.6667, 0.1667, 0.232], ["C", 0.8333, 0.5, 0.232], ["C", 0.0, 0.8333, 0.232], ["C", 0.0, 0.3333, 0.232], ["H", 0.1667, 0.6667, 0.2552], ["H", 0.3333, 0.0, 0.2552], ["H", 0.1667, 0.1667, 0.2552], ["H", 0.3333, 0.5, 0.2552], ["H", 0.5, 0.8333, 0.2552], ["H", 0.5, 0.3333, 0.2552], ["H", 0.6667, 0.6667, 0.2552], ["H", 0.8333, 0.0, 0.2552], ["H", 0.6667, 0.1667, 0.2552], ["H", 0.8333, 0.5, 0.2552], ["H", 0.0, 0.8333, 0.2552], ["H", 0.0, 0.3333, 0.2552], ["O", 0.3602, 0.3283, 0.9033], ["Sn", 0.2234, 0.9436, 0.7114], ["Sn", 0.7142, 0.7576, 0.8267], ["O", 0.5021, 0.0133, 0.7875], ["Sn", 0.6661, 0.4864, 0.7762], ["O", 0.5057, 0.9962, 0.6284], ["O", 0.7622, 0.1961, 0.7347], ["O", 0.0092, 0.5265, 0.9632], ["O", 0.4858, 0.118, 0.9089], ["O", 0.3454, 0.3284, 0.676], ["O", 0.7255, 0.9276, 0.7416], ["Sn", 0.718, 0.3285, 0.7103], ["O", 0.8572, 0.7777, 0.7959], ["O", 0.1229, 0.7924, 0.7964], ["Sn", 0.1759, 0.1685, 0.6554], ["Hf", 0.4111, 0.5215, 0.8781], ["Sn", 0.6615, 0.9734, 0.7774], ["O", 0.8992, 0.4913, 0.7289], ["O", 0.741, 0.4936, 0.6853], ["Sn", 0.0359, 0.5791, 0.8137], ["O", 0.7397, 0.9535, 0.8164], ["O", 0.6779, 0.8447, 0.9648], ["O", 0.6868, 0.3434, 0.9646], ["O", 0.4683, 0.6486, 0.9132], ["O", 0.7077, 0.9982, 0.6836], ["Sn", 0.0012, 0.3419, 0.6561], ["O", 0.0176, 0.5024, 0.6304], ["O", 0.3202, 0.6494, 0.9653], ["O", 0.9519, 0.5572, 0.8545], ["O", 0.3735, 0.1633, 0.8503], ["O", 0.8198, 0.8464, 0.9203], ["O", 0.4286, 0.7236, 0.6829], ["O", 0.1297, 0.9962, 0.6792], ["Sn", 0.302, 0.789, 0.7809], ["O", 0.328, 0.9165, 0.7464], ["O", 0.0215, 0.1874, 0.6809], ["O", 0.5068, 0.51, 0.9655], ["O", 0.5128, 0.6822, 0.8455], ["O", 0.1545, 0.8165, 0.6302], ["O", 0.5484, 0.2138, 0.6823], ["Sn", 0.6267, 0.6678, 0.9386], ["O", 0.7366, 0.3713, 0.8915], ["Sn", 0.6419, 0.7895, 0.6722], ["Sn", 0.9222, 0.1667, 0.8254], ["Sn", 0.8759, 0.0968, 0.7181], ["O", 0.506, 0.4933, 0.6287], ["O", 0.1812, 0.3334, 0.9627], ["O", 0.3378, 0.9059, 0.6832], ["Sn", 0.9317, 0.3741, 0.7598], ["O", 0.0179, 0.0573, 0.7487], ["O", 0.2101, 0.4976, 0.8878], ["O", 0.8387, 0.8069, 0.6853], ["Sn", 0.8577, 0.0314, 0.9398], ["O", 0.3292, 0.68, 0.6284], ["O", 0.2398, 0.0886, 0.7843], ["Sn", 0.3424, 0.9758, 0.9354], ["O", 0.6824, 0.54, 0.9181], ["O", 0.0399, 0.2941, 0.7365], ["O", 0.6016, 0.3152, 0.7461], ["O", 0.9968, 0.995, 0.9654], ["Sn", 0.5036, 0.2696, 0.8833], ["O", 0.9555, 0.6665, 0.911], ["Hf", 0.6417, 0.1199, 0.6578], ["Sn", 0.9929, 0.3961, 0.8734], ["O", 0.2637, 0.6713, 0.8193], ["O", 0.4872, 0.301, 0.7938], ["O", 0.0438, 0.7142, 0.6837], ["O", 0.3074, 0.144, 0.7305], ["O", 0.0338, 0.3932, 0.829], ["O", 0.1455, 0.3127, 0.6296], ["O", 0.8334, 0.6706, 0.6296], ["Sn", 0.5578, 0.4004, 0.66], ["O", 0.8273, 0.18, 0.6297], ["O", 0.5628, 0.5809, 0.6826], ["O", 0.3085, 0.4076, 0.8407], ["O", 0.8398, 0.6698, 0.9644], ["O", 0.8289, 0.7599, 0.8594], ["O", 0.8696, 0.1851, 0.8654], ["Sn", 0.7948, 0.5817, 0.8781], ["O", 0.5821, 0.5832, 0.8012], ["O", 0.0672, 0.107, 0.8198], ["O", 0.3366, 0.4456, 0.7312], ["O", 0.0125, 0.998, 0.6296], ["Hf", 0.2021, 0.5871, 0.9295], ["O", 0.2624, 0.7793, 0.9176], ["Sn", 0.9971, 0.8303, 0.9369], ["O", 0.6485, 0.3125, 0.6307], ["Hf", 0.4353, 0.1365, 0.7646], ["O", 0.6698, 0.8344, 0.6305], ["O", 0.1672, 0.5063, 0.6787], ["O", 0.0237, 0.1619, 0.9157], ["Hf", 0.8247, 0.4648, 0.9346], ["O", 0.8379, 0.4653, 0.7905], ["Sn", 0.987, 0.8204, 0.654], ["Sn", 0.871, 0.6625, 0.7134], ["O", 0.329, 0.1718, 0.6294], ["O", 0.8252, 0.1613, 0.9639], ["O", 0.4849, 0.9892, 0.9643], ["Sn", 0.0346, 0.9125, 0.7763], ["O", 0.4685, 0.7485, 0.7796], ["O", 0.5768, 0.47, 0.8649], ["O", 0.1142, 0.5504, 0.7741], ["O", 0.1594, 0.8461, 0.965], ["Hf", 0.2084, 0.2616, 0.7497], ["Sn", 0.354, 0.5123, 0.6921], ["Sn", 0.2119, 0.2071, 0.9336], ["O", 0.1727, 0.0024, 0.9191], ["Hf", 0.24, 0.719, 0.662], ["O", 0.7249, 0.6213, 0.7435], ["Sn", 0.3795, 0.5677, 0.8093], ["Sn", 0.2909, 0.2313, 0.8201], ["O", 0.8258, 0.286, 0.679], ["O", 0.0419, 0.8229, 0.7365], ["O", 0.2685, 0.368, 0.7873], ["O", 0.329, 0.1594, 0.9631], ["O", 0.9827, 0.4319, 0.9152], ["O", 0.8418, 0.1892, 0.7871]]}, "definitions": "The barrier for holes is the channel's valence edge less the insulator's, and that for electrons is the insulator's conduction edge less the channel's. By our own rule, the glass's valence edge passes over one filled level for every 20 anions, which in oxides usually puts it 0.2 to 0.7 eV under the highest, and with nitrogen can put it further. Its conduction edge passes over up to as many empty levels that are spread over fewer than ten atoms.", "run_times": ["r²SCAN and HSE06 on the channel's crystal (8 atoms): 8 s on 16 vCPUs (Intel Xeon).", "melt, quench and vibrations of the glass with PET-MAD, 6 runs (105 atoms): 2,421 to 2,535 s each on 4 vCPUs (AMD EPYC).", "r²SCAN relaxation of the glass in the DFT code, 6 runs (105 atoms): 154 to 639 s each on 16 vCPUs (AMD EPYC, Intel Xeon).", "levels of the glass in the DFT code, once with HSE06 and twice with dielectric-dependent PBE0, 6 runs (105 atoms): 308 to 719 s each on 16 vCPUs (AMD EPYC, Intel Xeon).", "melt and quench of the insulator on the channel with PET-MAD, 10 runs (285 atoms): 1,310 to 2,521 s each on 16 vCPUs (AMD EPYC).", "r²SCAN relaxation of the stack in the DFT code, 10 runs (381 atoms): 249 to 688 s each on 16 vCPUs (AMD EPYC, Intel Xeon)."]}